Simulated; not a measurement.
{"formula": "Na2MgScF7", "space_group": "Imma", "property": "effective masses", "method": {"name": "r²SCAN without spin–orbit coupling or phonons, as the bare bands' conductivity masses, averaged over each edge's carriers at 300 K", "program": "The DFT code and BoltzTraP2 26.3.1", "known_error": "We have no test on bands as narrow as its holes', whose masses depend strongly on the functional, and whose real carriers often hop as small polarons, while in our tests the electrons' masses of 12 semiconductors were 8% off HSE06's."}, "notes": ["A carrier's mass is the harmonic mean over directions.", "The distance to the next band is the least at one k-point, among the states within 0.1 eV of the edge.", "A density-of-states mass gives the effective density of states at 300 K, and can lie under the conductivity mass where a band isn't parabolic.", "Coordinates of k are in the reciprocal axes of the conventional cell.", "The remaining notes are on the crystal's structure and ground state.", "The gap of a halide in r²SCAN is typically 25 to 35% too narrow, by our tests."], "values": {"electron_mass_mₑ": 2.3, "electron_masses_by_direction_mₑ": {"along b": 2.0, "along a": 2.3, "along c": 2.6}, "electron_density_of_states_mass_mₑ": 1.8, "effective_density_of_conduction_states_at_300_K_per_cm3": 6.2e+19, "conduction_bottom_at": "Γ", "distance_to_the_next_conduction_band_eV": 0.15, "hole_mass_mₑ": 16, "hole_masses_by_direction_mₑ": {"along a": 12, "along b": 15, "along c": 27}, "hole_density_of_states_mass_mₑ": 14, "effective_density_of_valence_states_at_300_K_per_cm3": 1.4e+21, "valence_top_at": "zone-boundary point k = (0, 1, 0)", "distance_to_the_next_valence_band_eV": 0.0}, "structure": {"cell": {"a": 7.294, "b": 10.395, "c": 7.505}, "sites": [["Na", "4a", 0, 0, 0], ["Na", "4c", 0.25, 0.25, 0.25], ["Mg", "4d", 0.25, 0.25, 0.75], ["Sc", "4b", 0, 0, 0.5], ["F", "4e", 0, 0.25, 0.8245], ["F", "8h", 0, 0.0963, 0.2638], ["F", "16j", 0.2079, 0.1182, 0.5645]], "relaxed_in": "r²SCAN", "starting_structure": "a calculated one from the Materials Project"}, "ground_state": {"method": "r²SCAN", "program": "dft", "energy_above_hull_meV_per_atom": 10, "magnetic_order": "none"}, "run_times": {"this_property": ["r²SCAN single point with band energies, 4 runs (22 atoms, 45 k-points): from 5 s (bands at 38 k-points) to 24 s (bands at 320 k-points) on 16 vCPUs, summing to 62 s.", "r²SCAN single point with band energies (22 atoms, 45 k-points, bands at 25 k-points): 16 s on 4 vCPUs (Intel Xeon).", "BoltzTraP2, band interpolation and Boltzmann transport (22 atoms, 13 bands, 222 irreducible k-points): 9 s on 4 vCPUs (AMD EPYC).", "Together these used 18 vCPU-minutes."]}}